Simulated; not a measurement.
{"formula": "Bi2Te3", "space_group": "R-3m", "property": "the gap in a hybrid made for molecules, with unscreened exchange at long range", "method": {"name": "a long-range corrected hybrid, starting from the crystal as relaxed in r²SCAN+rVV10", "program": "dft", "settings": {"hybrid": "LC-wPBE"}, "run_in": "LC-ωPBE", "as_run": ["The DFT code calculated the crystal as relaxed in r²SCAN+rVV10, with no atom moved, in LC-ωPBE, which has no exact exchange at short range and 100% at long range, on PBE."], "in_general": "CAM-B3LYP (Yanai et al., 2004) and LC-ωPBE (Vydrov and Scuseria, 2006) lack a crystal's screening. Spin–orbit coupling and zero-point motion are left out. Allowing for those, in our tests CAM-B3LYP's gaps were 1 to 3 eV too wide in semiconductors and main-group oxides, and LC-ωPBE's 4 to 5, reaching 5 and 7 with partly filled d shells. CAM-B3LYP was within about 1 eV in alkali halides and alkaline-earth fluorides. The DFT code gives the levels and the moments. Our own scripts find the band edges, taking levels between the k-mesh's points from a like hybrid of shorter range.", "caveats": ["Spin–orbit coupling, which is left out, may narrow this gap. In our tests on 266 insulators with bismuth, pooled over methods from PBE and r²SCAN to hybrids and G₀W₀, it took 0.45 eV off the gap in the median, and up to 1.7."]}, "notes": ["The DFT code calculated the crystal as relaxed in r²SCAN+rVV10, with no atom moved, in LC-ωPBE, which has no exact exchange at short range and 100% at long range, on PBE."], "values": {"band_gap_by_LC-ωPBE_in_eV": 4.45}, "structure": {"cell": {"a": 4.393, "c": 31.47}, "sites": [["Bi", "6c", 0, 0, 0.3982], ["Te", "3a", 0, 0, 0], ["Te", "6c", 0, 0, 0.2141]], "relaxed_in": "r²SCAN+rVV10", "starting_structure": "a measured one from the Crystallography Open Database"}, "notes_on_the_results": {"notes": ["Band gap (LC-ωPBE): 4.45 eV, direct, at Γ. Spin–orbit coupling, which is left out, may narrow this gap. In our tests on 266 insulators with bismuth, pooled over methods from PBE and r²SCAN to hybrids and G₀W₀, it took 0.45 eV off the gap in the median, and up to 1.7. r²SCAN+rVV10's own gap is 0.70 eV, and direct."]}, "run_times": {"this_calculation": ["LC-ωPBE single point (5 atoms, 100 k-points): 31 s on 16 vCPUs (Intel Xeon).", "The DFT code, double-range-separated hybrid single point with band energies (5 atoms, 100 k-points, bands at 6 k-points): 86 s on 16 vCPUs (Intel Xeon).", "Together these used 31 vCPU-minutes."]}}